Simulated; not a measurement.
{"film": "amorphous In–Ga–Zn oxide (In:Ga:Zn = 4:1:1)", "defect": "two H in an oxygen vacancy", "method": "Plane-wave PAW DFT in VASP 6.6.1, with the potentials In_d, Ga_d_GW, Zn, O and H, at 450 eV, in a periodic amorphous cell of about 72 metal atoms, made self-consistent at the one k-point (¼, ¼, ¼). Each run begins with a rough one in PBEsol, which in a charged cell gives a BRMIX warning, as it starts from neutral atoms. Every run is a single point at a structure that r²SCAN relaxed in our DFT code, in a cell that a learned potential had quenched. A defect's structure is a minimum from a search about one site. It needn't be the lowest there, nor its charge the stable one. The cell has one defect for about 100 O, and a uniform background cancels any charge. Its O are matched to the perfect film's by the least movement, which also names any vacant site, and a distance from the defect is from the nearest of that site and its H. r²SCAN and LAK are meta-GGAs, and HSE06 is a screened hybrid. A shift is a core electron's binding energy, as XPS sees it, less its element's mean in the perfect cell. An initial-state shift has no hole, and is that of the depth of r²SCAN's 1s level, for the metals too. A shift with the hole comes from the cost in total energy of taking an electron from one atom's O 1s, In 3d, Ga 2p or Zn 2p shell and out of the cell, while the valence electrons relax, without spin, and the atoms and the other core electrons are held. That cost less the 1s level's depth is set against its mean over eight O, or two atoms of that metal, drawn at random from the perfect cell, and the difference is added to the initial-state shift. A defect's cell is aligned with the perfect one on the levels of the half of the atoms that lie furthest from the defect. The atoms described are any hydroxyl's O, the nearest metal to any H on metal and, where electrons are trapped, the nearby metal or pair of metals whose spheres gain most s electrons in r²SCAN. Beside an H, those must also match the metals that hold the electrons in our DFT code. If that leaves no O or no metal, the most changed one is added, which is that within 4 Å whose 1s level the defect moves most, up or down. In, Ga and Zn count as bonded to O within 2.65, 2.35 and 2.5 Å, and to H within 2.45, 2.2 and 2.25, and H to O within 1.3.", "film's_making": "The film is modelled by 7 cubic, periodic and stoichiometric cells of 174 atoms, with no surface and no hydrogen of their own. A learned potential cooled each from a melt, at 10 K/ps from 1,900 to 700 K, at no pressure. 1 more of this film's cells was dropped for beginning to crystallise. r²SCAN relaxed the cells to zero pressure, though a cube keeps a shear stress of about 1 GPa, and aged them: it put a vacancy (neutral, and +2) or a proton at each O, or a hydride beside each metal atom, relaxed, undid that and relaxed again, and kept any form that was over 0.04 eV lower with no O–O or metal–metal bond. A wider search can still find lower ones. A sputtered or ALD film isn't made so, and its structure may differ.", "known_errors": "An initial-state shift can have the wrong sign beside a defect: in our first 450 or so defects, r²SCAN's hole added 0.4 to 1.0 eV at a hydroxyl, and took 0.3 to 1.0 eV from a metal with trapped electrons, 0.2 ± 0.1 from a hydride's metal and 0.1 ± 0.2 from an O beside a vacancy. Beside a charged defect that was alone, with no free carriers, the shifts would be roughly 0.2 eV higher for each positive charge and lower for each negative one, which can be 100% of them, and that isn't added. The few drawn atoms leave the zero of the shifts with a hole unsure by about 0.04 eV, or 8% of a shift of 0.5 eV. In five defects' cells, a cutoff of 600 eV or four k-points moved r²SCAN's shifts by at most 0.01 eV, or 2% of their mean size. Between gases, such shifts were within about 5% of those of PySCF with all electrons, though each metal had only two or three gases. No larger cell was tried, and no second code has repeated a film.", "lab_check": "Against hydroxyls' measured O 1s shifts in eight crystalline hydroxides and oxyhydroxides, r²SCAN's were 14% (0.16 eV) off on average, mostly too small, which passes our bar of 25%. LAK's and HSE06's were 12% off. In amorphous InGaZnO₄, ZnGa₂O₄ and ZnAl₂O₄, seven separations of O 1s from a metal's line, less the same in that metal's own oxide, were 92% (0.23 eV) off in r²SCAN, which misses that bar, though the sources themselves scatter by 0.1 to 0.3 eV. The shifts of metal–metal bonds in GaSe and InSe had the right sign and were 33% too small, but are too few for a test. No shift at a vacancy or a hydride was checked.", "series": "XPS shifts: pairs of H in oxygen vacancies in amorphous In–Ga–Zn oxide (In:Ga:Zn = 4:1:1)", "cell": {"name": "cell 4, site 133", "atoms_with_no_defect": "In48 Ga12 Zn12 O102", "side_Å": 13.05, "film's_density_g/cm³": 6.37}, "charge": "+2", "hydrogen_is": "one H on metal and a hydroxyl", "metals_about_the_vacant_site_in_the_perfect_film": "In3Zn", "atoms_within_4_Å_of_the_defect_or_described_below,_by_their_numbers_in_this_cell,_xyz_in_Å": "the vacant site: -0.02 -0.12 -0.04; H 173: 0.00 0.00 0.00; H 174: -1.74 3.21 -0.10; O 152: -1.70 3.99 -0.75; O 74: -2.07 2.01 0.93; Zn 65: -0.39 0.62 -1.75; In 33: -1.49 0.08 1.43; In 9: 1.51 1.30 0.71; In 16: 0.54 -1.99 -1.45; Zn 61: -2.91 5.31 0.34; In 24: -2.44 2.86 -2.45; O 100: 0.52 2.38 -0.82; In 8: 0.51 4.46 -0.48; O 79: -1.34 -1.03 -2.08; O 77: -4.13 2.66 -0.98; O 91: 1.56 -0.27 -2.13; O 95: -2.90 4.28 2.03; O 94: 0.04 4.47 1.50; In 7: -4.05 2.58 1.18; In 30: -1.17 3.13 2.57; O 155: 0.10 1.29 2.43; O 170: 1.76 -2.39 0.32; O 147: -0.42 -1.49 2.53; O 93: -2.96 -0.98 0.34; O 154: -0.89 -3.19 -0.27; O 112: 2.51 -0.01 2.10; O 162: -0.54 1.86 -3.24; O 116: -1.70 -6.23 0.43; In 43: 0.37 -3.30 1.69; In 45: -2.71 -2.44 -1.05; O 122: -2.15 4.61 -3.51; O 73: -4.89 5.15 0.27; In 2: 1.74 2.18 -2.53; O 137: 3.19 2.01 -0.86; In 44: 3.56 -1.36 0.91; O 163: 0.42 5.96 -1.87; In 10: 0.86 -0.33 3.84", "atoms": [{"line": "O 1s of atom 152", "is": "a hydroxyl's O", "neighbours_(and_how_many_O_each_metal_has)": "Zn at 2.10 Å (4 O), In at 2.17 Å (5 O), In at 2.27 Å (5 O); H at 1.012 Å", "from_the_defect_Å": 1.01, "in_the_perfect_film": "Zn at 2.05 Å (4 O), Ga at 2.05 Å (5 O), In at 2.17 Å (5 O), In at 2.23 Å (5 O)", "moved_from_there_Å": 0.77, "initial-state_shift_in_r²SCAN_eV": 0.78, "of_which_the_change_from_the_perfect_film_eV": 0.65, "shift_with_the_hole_eV": {"r²SCAN": 1.28, "LAK": 1.38, "HSE06": 1.29}}, {"line": "Zn 2p of atom 65", "is": "the nearest metal to an H on metal", "neighbours": "O at 1.93, 1.95, 2.18 and 2.19 Å; H at 1.90 Å; nearest metal In at 2.76 Å", "from_the_defect_Å": 1.9, "in_the_perfect_film": "O at 1.90, 1.96, 1.96, 2.28 and 2.48 Å; nearest metal In at 2.70 Å", "moved_from_there_Å": 0.15, "initial-state_shift_in_r²SCAN_eV": 0.91, "of_which_the_change_from_the_perfect_film_eV": 0.39, "shift_with_the_hole_eV": {"r²SCAN": 0.62, "LAK": 0.64, "HSE06": 0.62}}], "other_atoms_within_4_Å": {"columns": "the atom (and its neighbours), its distance from the defect in Å, its initial-state shift in r²SCAN, and the change in that from the perfect film, in eV", "rows": ["O 74 (In3) 1.62 -0.36 0.42", "In 33 (5 O and 1 H, was 6 O) 2.07 -0.32 0.48", "In 9 (5 O and 1 H, was 5 O) 2.11 0.55 0.35", "In 16 (5 O, was 6 O) 2.41 0.57 0.43", "Zn 61 (4 O) 2.44 0.01 0.07", "In 24 (5 O) 2.47 0.80 0.17", "O 100 (In3Zn) 2.51 0.61 0.43", "In 8 (5 O) 2.60 0.31 0.34", "O 79 (In3Zn) 2.60 0.19 0.35", "O 77 (In3Ga) 2.61 0.00 -0.06", "O 91 (In3Zn) 2.63 0.15 0.33", "O 95 (In2Zn2) 2.65 -0.49 -0.05", "O 94 (In2GaZn) 2.71 0.11 0.04", "In 7 (5 O) 2.72 0.07 0.19", "In 30 (6 O) 2.74 -0.28 0.10", "O 155 (In4) 2.75 -0.27 0.05", "O 170 (In4) 2.90 0.50 0.14", "O 147 (In4) 2.94 0.21 0.15", "O 93 (In3) 3.09 -0.27 0.15", "O 154 (In4) 3.20 0.20 0.13", "O 112 (In4) 3.27 0.53 0.08", "O 162 (In3Zn) 3.62 0.38 -0.05", "O 116 (In2Zn2) 3.64 0.04 0.21", "In 43 (6 O) 3.64 -0.11 0.03", "In 45 (5 O) 3.69 -0.30 0.10", "O 122 (In2Ga) 3.71 0.53 0.51", "O 73 (In2Zn) 3.72 -0.03 0.09", "In 2 (6 O) 3.77 0.71 0.56", "O 137 (In3Zn, was In2Zn) 3.87 -0.22 0.23", "In 44 (5 O) 3.91 0.32 -0.01", "O 163 (In2GaZn) 3.91 0.75 0.48", "In 10 (6 O) 3.94 -0.05 0.17"]}, "initial-state_shifts_in_r²SCAN_of_the_cell's_100_O_other_than_a_hydroxyl's": {"mean_change_from_the_perfect_film_of_the_19_within_4_Å_eV": 0.19, "greatest_eV": {"here": 0.81, "at_the_same_sites_in_the_perfect_film": 0.64}, "number_over_+0.8_eV": {"here": 1, "at_the_same_sites_in_the_perfect_film": 0}}, "rough_addition_to_the_shifts_beside_the_defect_if_it_were_alone,_with_no_background_or_free_carriers,_as_a_point_charge_in_the_film's_calculated_static_permittivity_eV": 0.37, "mean_seconds_for_one_hole_on_16_vCPUs,_with_the_last_two_starting_from_r²SCAN's_orbitals": {"the start in PBEsol": 246, "r²SCAN": 372, "LAK": 470, "HSE06": 2768}, "run_times": ["r²SCAN ground state, with core levels and field gradients, in VASP, 2 runs (174 to 175 atoms): 749 to 936 s each on 16 vCPUs (AMD EPYC).", "single points with a core hole in r²SCAN, then LAK, then HSE06, in VASP, 2 runs (175 atoms): 3,702 to 4,013 s each on 16 vCPUs (AMD EPYC, Intel Xeon).", "LAK ground state, with core levels and field gradients, in VASP (175 atoms): 1,301 s on 16 vCPUs (AMD EPYC).", "HSE06 ground state, with core levels and field gradients, in VASP (175 atoms): 4,645 s on 16 vCPUs (AMD EPYC)."]}